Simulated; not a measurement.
{"formula": "AgBSe2", "space_group": "P-1", "property": "one free layer's structure and bands, and the energy to peel it off the crystal", "method": {"name": "r²SCAN+rVV10, with HSE06 for the gap that is marked so", "program": "dft", "known_error": "In our tests its exfoliation energies lay within the wide scatter of measurements for three crystals and 35% under the one measurement for a fourth, the gaps of 11 monolayers were on average a fifth narrower than tunnelling spectra give on a substrate (which itself narrows them), and the ionisation energies of three dichalcogenides were within 0.15 eV of the usual values on a substrate, so that with the narrow gaps their affinities came out 0.4 to 0.6 eV too large, while wide-gap BN's ionisation energy was 1.5 eV too small. Those tests were all without HSE06."}, "notes": ["Energies are for each Å² that the layer has in the crystal.", "Here k is in the reciprocal vectors of the layer's cell.", "The layer's values leave out spin–orbit coupling.", "The shortest contact between the crystal's layers is Se–Se.", "The layer was relaxed with about 14 Å of vacuum between its images, keeping its symmetry, and wasn't tested for distortions or unstable vibrations. Its cell is converged to about 0.3% by its stress, with any steps made between relaxations in fixed cells.", "The space group and the ground state are the bulk crystal's, as are the sizes of the errors in the later notes, though their warnings about the method hold for the layer too.", "The remaining notes are on the crystal's structure and ground state.", "r²SCAN+rVV10 puts Cu's and Ag's filled d levels too high, so such a compound's gap is typically 0.6 to 1.1 eV too narrow, and can close."], "caution": "Some of these results are doubtful; see the notes after them.", "values": {"exfoliation_energy_meV_per_Å2": 14.4, "exfoliation_energy_meV_per_atom": 68, "layer_band_gap_eV": 1.98, "layer_gap_is_direct": false, "layer_least_direct_gap_eV": 2.1, "layer_valence_top_at": "Γ", "layer_conduction_bottom_at": "k = (0, 0.5)", "layer_band_gap_hse06_eV": 2.59, "layer_ionisation_energy_eV": 5.91, "layer_electron_affinity_eV": 3.94, "layer_magnetic_order": "none", "layer_thickness_between_outermost_nuclei_Å": 3.68, "layer_strain_when_freed_percent": {"least": -3.1, "greatest": -0.5}, "layer_spacing_in_the_crystal_Å": 5.26, "shortest_contact_between_layers_Å": 3.52}, "structure": {"free_layer": {"layer_group_in_its_standard_setting": "p-1", "cell": {"a": 5.864, "b": 6.245, "gamma": 92.68}, "columns": ["element", "x", "y", "height_Å"], "atoms": [["Ag", 0.0, 0.0, 0.0], ["Ag", 0.5, 0.0, 0.0], ["B", 0.9013, 0.3638, -0.703], ["B", 0.0987, 0.6362, 0.703], ["Se", 0.7516, 0.1492, -1.841], ["Se", 0.1937, 0.5281, -1.065], ["Se", 0.8063, 0.4719, 1.065], ["Se", 0.2484, 0.8508, 1.841]], "relaxed_in": "r²SCAN+rVV10"}, "bulk_crystal": {"cell": {"a": 5.893, "b": 6.442, "c": 6.027, "alpha": 77.5, "beta": 63.34, "gamma": 87.25}, "sites": [["Ag", "1a", 0, 0, 0], ["Ag", "1d", 0.5, 0, 0], ["B", "2i", 0.1535, 0.3873, 0.8699], ["Se", "2i", 0.1045, 0.4382, 0.2003], ["Se", "2i", 0.3988, 0.2142, 0.6583]], "relaxed_in": "r²SCAN+rVV10", "starting_structure": "a calculated one from the Alexandria database"}}, "ground_state": {"method": "r²SCAN+rVV10", "program": "dft", "energy_above_hull_meV_per_atom": 144, "magnetic_order": "none"}, "notes_on_the_results": {"notes": ["Where the edges lie is less sure than the gap, since other valleys may come close.", "In HSE06, by the DFT code, at the same positions and without spin–orbit coupling, the layer's gap is 2.59 eV, direct or nearly so. The crystal's gap in HSE06 is 2.34 eV.", "The remaining notes are on the crystal's structure and ground state.", "Another structure of this formula, one built by analogy with a form of CuBSe₂, in space group I-42d, lies 98 meV per atom below the crystal."]}, "run_times": {"this_property": ["r²SCAN+rVV10 single point, 10 runs (8 atoms): from 11 s (16 k-points, cell with vacuum) to 17 s (96 k-points) on 4 vCPUs (AMD EPYC), summing to 2.2 min.", "r²SCAN+rVV10 relaxation in a fixed cell, 9 runs (8 atoms, 16 k-points, cell with vacuum): from 6 s to 11 s (both of those: 5 steps) on 16 vCPUs (AMD EPYC), summing to 80 s.", "r²SCAN+rVV10 single point with band energies, 3 runs (8 atoms, 16 k-points, cell with vacuum): from 13 s (bands at 81 k-points) to 15 s (bands at 60 k-points) on 16 vCPUs (AMD EPYC), summing to 41 s.", "HSE06 single point with band energies (8 atoms, 16 k-points, bands at 3 k-points, cell with vacuum): 17 s on 32 vCPUs (AMD EPYC).", "HSE06 single point with band energies (8 atoms, 48 k-points, bands at 4 k-points): 15 s on 16 vCPUs (AMD EPYC).", "Together these used 54 vCPU-minutes."]}}